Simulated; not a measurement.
{"formula": "SnSe", "space_group": "Fm-3m", "property": "plasma frequency and Fermi velocity", "method": {"name": "r²SCAN+rVV10", "program": "The DFT code and BoltzTraP2 26.3.1", "known_error": "In our tests on 28 metals, its plasma frequencies missed the measured ones by 13% in the median and were mostly too high, most of all in the magnets Fe and FeSn, at 1.7 and 2.6 times the measured."}, "notes": ["The remaining notes are on the crystal's structure and ground state.", "A real form can lie above another if it is made at high pressure or temperature. DFT can also misrank two forms, as r²SCAN puts rutile above anatase, and hcp Co above bcc.", "The ground state's two gaps alone don't show whether spin–orbit coupling has inverted the bands."], "caution": "Some of these results are doubtful; see the notes after them.", "structure": {"cell": {"a": 5.984}, "sites": [["Sn", "4a", 0, 0, 0], ["Se", "4b", 0.5, 0.5, 0.5]], "relaxed_in": "r²SCAN+rVV10", "starting_structure": "a calculated one from the Materials Project"}, "values": {"plasma_frequency_eV": null, "rms_fermi_velocity_1e5_m_per_s": null, "resistivity_times_mean_free_path_1e-16_ohm_m2": null}, "ground_state": {"method": "r²SCAN+rVV10", "program": "dft", "energy_above_hull_meV_per_atom": 40, "magnetic_order": "none"}, "notes_on_the_results": {"notes": ["BoltzTraP2 interpolated the bands from 2024 irreducible k-points. The sums over the Fermi surface are at 300 K, without spin–orbit coupling. The plasma frequency is Drude's, unscreened. All electrons are taken to have one mean free path λ, which isn't calculated. Correlations that make electrons heavier are left out. The figures below failed a check, so they are only a guide, and aren't given as values.", "The plasma frequency is 0.44 eV in all directions. The root-mean-square velocity is 4.62 × 10⁵ m/s.", "The resistivity times λ is 1300 × 10⁻¹⁶ Ω m² in all directions. A product of over 999 isn't given as a value, since it is only rough, and the k-mesh's noise can make it far too low.", "With under 0.02 states per eV and atom at the Fermi level the sums are unsure, since the k-meshes may miss or misjudge such small pockets of carriers. The valence and conduction bands overlap by next to nothing, if at all, so the number of carriers depends strongly on the temperature.", "These figures aren't settled: between the two densest k-meshes that were used, the plasma frequency differs by 48%.", "These figures fail our check of the slopes at some points, where the interpolated ones are about 25% too shallow.", "The remaining notes are on the crystal's structure and ground state.", "The crystal lies 40 meV per atom above another structure of this formula, one from the Materials Project in space group Pnma.", "The ground state's bands, in r²SCAN+rVV10, touch or overlap only slightly, and that functional can close a real gap."]}, "run_times": {"this_property": ["r²SCAN+rVV10 single point with band energies, 8 runs (2 atoms, 432 k-points): from 4 s (bands at 56 k-points) to 10 s (bands at 816 k-points) on 4 vCPUs (Intel Xeon), summing to 48 s.", "r²SCAN+rVV10 single point with band energies (2 atoms, 432 k-points, bands at 2,024 k-points): 6 s on 16 vCPUs (AMD EPYC).", "BoltzTraP2, band interpolation and Boltzmann transport, 5 runs (2 atoms, 2 bands): from 3 s (56 irreducible k-points) to 37 s (2,024 irreducible k-points) on 4 vCPUs (AMD EPYC), summing to 58 s.", "Together these used 8.7 vCPU-minutes."]}}